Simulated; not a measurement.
{"formula": "Ag3In4", "space_group": "P6/mmm", "property": "orbital make-up of the electronic states", "method": {"name": "r²SCAN, with Löwdin's projections of the states", "program": "our DFT code", "known_error": "In our tests on 61 crystals, our DFT code and VASP agreed within 0.05 eV on a centre and 1 point on a share nine times in ten, but another choice of orbitals often changes a share by 10 to 60% of itself, and typically moves a centre by 0.1 eV, or by 0.3 for an early metal's d and 0.7 for a metal's p."}, "notes": ["Our DFT code projects the states on free atoms' orbitals, made orthogonal by Löwdin's method, and our own script averages over energy, so counts and shares are approximate.", "A shell's centre is the mean energy of the middle 80% of its filled states, over all its element's atoms, and its marks are the means around their 10% and 90% points. Its count includes its share of the bonds, so a formally empty shell has one too.", "Energies are from the Fermi level, and states are counted down to −12 eV, or −17 for In 5s and In 5p. A shell may have gaps between its marks, so its centre is a mean and needn't be a level. Weight in a distant band can pull a mark far out, and the centre too.", "Densities of states are of both spins, and are converged to about 5%, except beside narrow peaks and in dips. Those at the Fermi level are averaged over about 0.1 eV, so beside a steep edge they take in its tail.", "The rest of the states lies in shells that aren't named, such as most elements' outer s, or in no orbital, as between the atoms. Most metals' empty p shells aren't projected on, so their neighbours' counts and shares take in part of that weight.", "These states are calculated without spin–orbit coupling, which would split In 5p."], "caution": "The crystal's structure or ground state is in some doubt; see the notes after the results.", "values": {"filled_shells": {"Ag 4d": {"electrons_per_atom": 9.8, "centre_eV": -5.14, "lower_mark_eV": -6.2, "upper_mark_eV": -4.1}, "In 5s": {"electrons_per_atom": 1.3, "centre_eV": -5.12, "lower_mark_eV": -8.7, "upper_mark_eV": -1.0}, "In 5p": {"electrons_per_atom": 2.0, "centre_eV": -3.66, "lower_mark_eV": -7.6, "upper_mark_eV": -0.6}}, "states_at_the_fermi_level_per_eV_per_atom": 0.36, "mean_states_per_eV_per_atom_in_ranges_from_the_fermi_level": {"−1.5 to 0 eV": 0.31, "−0.3 to 0 eV": 0.32, "0 to 0.3 eV": 0.42, "0 to 1.5 eV": 0.36}, "shares_at_the_fermi_level_percent": {"In 5p": 55, "In 5s": 22, "Ag 4d": 6, "the rest": 16}, "states_at_the_fermi_level_per_eV_per_atom_of_its_element": {"Ag 4d": 0.054, "In 5s": 0.14, "In 5p": 0.35}}, "structure": {"cell": {"a": 5.643, "c": 5.517}, "sites": [["Ag", "3f", 0.5, 0, 0], ["In", "2d", "1/3", "2/3", 0.5], ["In", "2e", 0, 0, 0.251]], "relaxed_in": "r²SCAN", "starting_structure": "a calculated one from the Alexandria database"}, "ground_state": {"method": "r²SCAN", "program": "our DFT code", "energy_above_hull_meV_per_atom": 96, "magnetic_order": "none"}, "notes_on_the_results": {"notes": ["Within 1.5 eV of the Fermi level the density of states, per eV and atom and averaged over about 0.1 eV, is highest (0.44) at −0.75 eV. Within 1.5 eV of the Fermi level it is lowest (0.24) at −1.20 eV.", "The remaining notes are on the crystal's structure and ground state.", "Another structure of this formula, one from Alexandria in space group P-3, lies 33 meV per atom below the crystal."]}, "run_times": {"this_property": ["Our DFT code, r²SCAN single point with density of states (7 atoms, 7×7×7 k-mesh, 2,352-point k-mesh for the density of states): 51 s on 4 vCPUs (Intel Xeon)."]}}